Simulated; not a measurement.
{"step": "PtCl2(CO)2* + H* → PtCl(CO)2* + HCl*", "face": "PtSi(011)", "about": "Part of a network of reactions for the thermal atomic layer deposition of PtSi on itself. The slab was cut from the crystal at rev-vdW-DF2's lattice (a = 5.657, b = 3.626, c = 5.967 Å), and is 8.2 Å thick, with its lowest 50% of atoms held and Si outermost. In rev-vdW-DF2 it had the lowest surface energy of 37 endings of 9 low-index faces that aren't polar, each in its smallest cell, at chemical potentials midway between those of the film's equilibria with its two neighbouring solids. In rev-vdW-DF2's tests of this slab with Cl, CO and an adatom, a finer k-mesh than the energies' moved an energy of adsorption by up to 0.02 eV (1.4%), and more held layers by 0.11 eV (9.7%), where the percentages are of those energies' mean size.", "method": "Plane-wave PAW DFT in our DFT code. rev-vdW-DF2 made the structures and vibrations, from starts that learned potentials proposed, and r²SCAN+rVV10, optB88-vdW and RPBE are single points on those structures. optB88-vdW is close kin to rev-vdW-DF2, so their agreement shows little, and RPBE has no dispersion, so it binds large fragments too weakly. A star marks what is adsorbed. Each fragment is alone in its cell on a clean face, where a film that grows is crowded and rough. Energies are electronic, with no zero-point energy unless they say so. The slab is Pt48Si48, with its lowest 48 atoms held, in a cell of 1.58 nm² by 25 Å, with a dipole correction. Its k-mesh is 2×2 shifted for structures and 2×2 shifted for energies, which are extrapolated from a Gaussian smearing of 0.2 eV. Each energy had a search for lower electronic states. rev-vdW-DF2's also tested for a magnet, and the other methods have spin only where it found one. Wavenumbers are with the slab held still, so by the reduced mass the stretch of a bond to one of its atoms is too low, by up to about half where that atom is much the lighter. Reactants and products are each at their lowest found, and apart, from runs that aren't among those timed here. For a metal complex that any cycle doses, a whole silane, H2, O2, O3 and N2O, that is only among the forms in which it lands from the gas. Atoms count as bonded within 1.22 times the sum of their covalent radii plus 0.1 Å, and hollows of different stacking aren't told apart.", "search": "The learned potential PET-MAD began 18 scans and 40 guesses with the bonds half made, and refined the lowest, which it also tried at 24 other places. Another learned potential climbed from 32 copies of the lowest tops. DFT tried 4 of the lowest paths, and a lower one may exist. Moves between sites and conformers are taken to be faster than the step. One calculator jumped between all these structures, which is the likely cause of any warning on its trajectory's energy.", "known_errors": ["Against 15 barriers of small molecules on Ru, Rh, Ir and NiAl, derived from measurements (three are those of functionals that match molecular beams, one of them RPBE), the mean absolute error was 0.41 eV (46% of the mean size) in rev-vdW-DF2, 0.50 (55%) in r²SCAN+rVV10, 0.35 (39%) in optB88-vdW and 0.16 (18%) in RPBE. On average rev-vdW-DF2 put the 7 from the gas 0.56 eV (77%) too low, the 5 splittings on the surface 0.29 eV (31%) too low and the 3 recombinations 0.28 eV (22%) too high. In rev-vdW-DF2, 29 differences between them of over 0.2 eV (0.87 on average) were 58% off, and 86% had the right sign. So rev-vdW-DF2 missed our pass mark (0.2 eV and 25%, with differences under 50% off and 85% right in sign). RPBE met it. Trends between faces are barely tested. No measured case had a halogen, a precursor or a large ligand, or was on Mo or a silicide.", "In all 26 whole reactions that were checked against tabulated enthalpies (of metal halides, carbonyls and RuO₄), all four methods put the way from the gaseous precursor to the film too far uphill, by a mean 1.6 to 1.9 eV a molecule (47% to 57% of the mean size). Their spread doesn't show this error, and how it's shared among the steps is unknown.", "A random 162 steps were searched again on PET-MAD alone, about three times as hard and from another seed. In rev-vdW-DF2 its top was over 0.1 eV lower (about 14% of a typical barrier) in 24, and that much higher in 11. Only 10 of the lower ones were converged saddles that lead to the products, and those were at most 0.5 eV lower.", "As a test of the program alone, VASP made r²SCAN+rVV10 single points on the same structures for 1099 steps of smaller fragments without spin. Its barriers differed from our DFT code's by a mean 0.004 eV (0.6% of their mean size), and by at most 0.03."], "outcome": "The top is a saddle that was converged on DFT's forces, with a negative curvature along its mode. DFT relaxations from its two sides gave the structures before and after it. Those could stop at 0.05 eV/Å, so either may be a shelf and no true minimum.", "top_above_the_reactants_eV": {"r²SCAN+rVV10": 0.97, "optB88-vdW": 0.87, "RPBE": 0.73}, "reaction_energy_eV": {"rev-vdW-DF2": 0.69, "r²SCAN+rVV10": 0.81, "optB88-vdW": 0.68, "RPBE": 0.24, "range": "0.57 eV, 94% of their mean size (0.13 eV without RPBE)", "signs": "agree"}, "rates": {"about": "By transition-state theory, at kT/h over the highest in free energy of the top and the two sides, with no tunnelling, diffusion or count of equivalent paths. Where two fragments meet, a constant is per site, and is to be multiplied by both coverages. The adsorbate's atoms vibrate harmonically on a rigid slab, with imaginary modes and those under 50 cm⁻¹ raised to that, which understates the entropy of what is loosely bound.", "°C": [200, 300, 400], "forward": {"rev-vdW-DF2_zero_point_change_to_the_top_eV": -0.11, "rev-vdW-DF2_prefactor_over_the_top_at_300_°C_per_s": "1.1e+13", "log10_rate_constant_per_s": {"rev-vdW-DF2": [5.1, 6.5, 7.6], "r²SCAN+rVV10": [3.9, 5.5, 6.7], "optB88-vdW": [4.9, 6.4, 7.4], "RPBE": [6.4, 7.6, 8.5], "range": [2.5, 2.1, 1.8], "range_without_RPBE": [1.2, 1.0, 0.9]}}, "backward": {"rev-vdW-DF2_zero_point_change_to_the_top_eV": -0.08, "rev-vdW-DF2_prefactor_over_the_top_at_300_°C_per_s": "7.3e+11", "log10_rate_constant_per_s": {"rev-vdW-DF2": [10.9, 11.1, 11.2], "r²SCAN+rVV10": [11.0, 11.2, 11.3], "optB88-vdW": [10.7, 10.9, 11.1], "RPBE": [7.4, 8.2, 8.7], "range": [3.6, 3.0, 2.6], "range_without_RPBE": [0.3, 0.3, 0.2]}}}, "in_rev-vdW-DF2": {"apart": {"PtCl2(CO)2*": "Pt to 1 Pt and 1 Si; C to 1 Si; Cl to 1 Pt (×2)", "H*": "H to 1 Si", "PtCl(CO)2*": "Pt to 1 Pt; C to 1 Si (×2); Cl to 1 Si", "HCl*": "no bond to the slab"}, "along_the_path": {"before": {"eV_against_the_top_on_the_structures_mesh": -0.94, "parting_Pt1–Cl7_Å": 2.66, "forming_Cl7–H8_Å": 3.03, "bonded": "Pt to 1 Pt and 1 Si; C to 1 Si; Cl to 1 Pt (×2); H to 1 Si"}, "top": {"eV_against_the_top_on_the_structures_mesh": 0.0, "parting_Pt1–Cl7_Å": 3.04, "forming_Cl7–H8_Å": 1.55, "bonded": "Pt to 1 Pt and 1 Si; C to 1 Si; Cl to 1 Pt; H to 1 Si"}, "after": {"eV_against_the_top_on_the_structures_mesh": -1.18, "parting_Pt1–Cl7_Å": 5.55, "forming_Cl7–H8_Å": 1.31, "bonded": "Pt to 2 Pt and 2 Si; C to 1 Si; Cl to 1 Si"}}, "at_the_top": {"bonds_to_the_slab_Å": {"Pt1–Si(s)": [2.41], "Pt1–Pt(s)": [2.75], "C2–Si(s)": [1.93], "Cl6–Pt(s)": [2.67], "H8–Si(s)": [1.8]}, "own_bonds_Å": {"Pt1–C2": 2.14, "C2–O3": 1.18, "Pt1–C4": 1.89, "C4–O5": 1.15, "Pt1–Cl6": 2.61, "Cl7–H8": 1.55}, "bader_charge_e": -1.22, "bader_charges_e": {"Pt1": 0.09, "C2": 0.49, "O3": -1.04, "C4": 1.08, "O5": -1.07, "Cl6": -0.46, "Cl7": -0.42, "H8": 0.12}, "work_function_eV": {"clean": 5.07, "with_it": 5.42}, "d_band_centre_of_the_bonded_atoms_when_clean_eV": -3.4, "largest_move_of_a_slab_atom_Å": 0.18, "wavenumbers_cm-1": "656i 41 45 52 62 71 87 104 106 119 144 168 196 222 311 402 415 427 453 549 719 735 1815 2067", "structure_Å": "Pt1 0.00 0.00 1.52; C2 -1.69 -1.30 1.70; O3 -2.18 -1.56 2.74; C4 -0.15 0.72 3.27; O5 -0.28 1.22 4.29; Cl6 1.18 -2.33 1.61; Cl7 2.82 0.87 2.27; H8 3.42 -0.30 1.46; Pt(s) -0.07 -0.47 -1.18; Si(s) -0.88 1.60 -0.05; Si(s) -2.01 -1.67 -0.17; Pt(s) 2.06 -2.56 -0.90; Si(s) 4.03 -1.28 0.07"}}, "notes": ["Past the top further bonds part, to give Pt(CO)2* + HCl* + Cl*, so the path doesn't end at the equation's products, and any backward rate follows only from detailed balance."], "doubts": ["Some of these results are doubtful; see the notes after them."], "notes_on_the_results": {"doubts": ["PtCl2(CO)2* has a pose 0.34 eV lower in rev-vdW-DF2 that counts as broken, though its Pt–Cl distance is only 2.81 Å, so its energy depends on where a bond is taken to end.", "PtCl(CO)2* is 0.20 eV higher in rev-vdW-DF2 in the lowest pose found with no bond past the usual limit."]}, "run_times": ["a search for a fragment's poses with the learned potential PET-MAD (103 atoms): 3,797 s on 16 vCPUs (Intel Xeon).", "a search for a step's saddles with the learned potential PET-MAD (104 atoms): 2,478 s on 16 vCPUs (Intel Xeon).", "rev-vdW-DF2 search for a saddle and its ends in our DFT code, with the learned potential PET-MAD choosing the steps, 2 runs (104 atoms): 2,348 to 4,197 s each on 16 vCPUs (Intel Xeon).", "rev-vdW-DF2 relaxation of a slab in our DFT code (96 atoms): 43 s on 16 vCPUs (AMD EPYC).", "rev-vdW-DF2 single point on a slab in our DFT code, with a search for lower electronic states, 3 runs (96 to 104 atoms): 25 to 384 s each on 16 vCPUs (AMD EPYC).", "r²SCAN+rVV10 single point on a slab in our DFT code, with a search for lower electronic states, 2 runs (96 to 104 atoms): 137 to 245 s each on 16 vCPUs (AMD EPYC, Intel Xeon).", "optB88-vdW single point on a slab in our DFT code, with a search for lower electronic states, 2 runs (96 to 104 atoms): 42 to 79 s each on 16 vCPUs (AMD EPYC, Intel Xeon).", "RPBE single point on a slab in our DFT code, with a search for lower electronic states, 2 runs (96 to 104 atoms): 25 to 34 s each on 16 vCPUs (AMD EPYC).", "searches for saddles and their ends with a learned potential, and not DFT (104 atoms): 24 s on one shared H100.", "rev-vdW-DF2 force constants of an adsorbate by finite differences in our DFT code, 2 runs (104 atoms): 526 to 575 s each on 16 vCPUs (AMD EPYC)."]}